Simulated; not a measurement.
{"property": "core-level binding energies and their shifts (XPS)", "surface": "Ru(0001), with a quarter layer of O in hcp hollows (2×2)", "species": "SiMeCl3 (trichloro(methyl)silane), after a reaction on the surface. It is split into CH3ClSi (bonded to the surface's O and Ru) and 2 × Cl (bonded to the surface's Ru). Within the adsorbate 2 Si–Cl bonds opened. Within the slab 1 Ru–O bond opened.", "structure_from": "r²SCAN+rVV10 in our DFT code relaxed it, after a search with a learned potential. That search was for the whole adsorbate and met this product on the way, so other products may lie lower, and the barrier to it wasn't calculated. In that functional it lies at -2.80 eV from the clean slab and the free adsorbate.", "series": ["Core levels of the products of the adsorption of the methylchlorosilanes on Ru(0001), with a quarter layer of O in hcp hollows (2×2), changing the number of Cl", "Core levels of the products of the adsorption of SiMeCl3 on the metals, nitrides and oxides that meet in selective deposition, changing the surface", "Core levels of the products of the adsorption of SiMeCl3 on Ru(0001), changing how the surface is ended"], "slab": "The slab was cut from the bulk crystal, with 4 atomic layers. The lowest 2 are held at the bulk's places. Here its cell has 64 Ru, 4 O, Si, C, 3 H and 3 Cl in all, on 1.01 nm², which makes 0.99 of the added species per nm².", "definition": "A binding energy is the energy that takes one electron out of that atom's core shell, with the other electrons relaxed and the nuclei held, as in the main line of an X-ray photoelectron spectrum (XPS). It counts from the Fermi level. For a shift from a gas, the clean face's work function is added. A shift is this line less the other, so that a positive one is a higher binding energy. Its initial-state part is the change in the depth of the shell's Kohn–Sham level without a hole, and its final-state part is the rest, which is negative where the hole is better screened. Satellites, multiplets and vibrations are left out.", "method": "Plane-wave PAW DFT in VASP 6.6.1, in r²SCAN, RPBE and PBEsol, all on that one structure, with a cutoff of 450 eV, real-space projectors, Gaussian smearing of 0.15 eV, a shifted 3×3 mesh, and the Coulomb kernel cut off across the vacuum. The PAW files are Ru, O, Si_GW, C, H and Cl_GW. Each energy is the difference of two self-consistent total energies, with and without the hole (ΔSCF). The hole is spherical and has no spin, and the rest of the core is frozen. The runs have no spin. The electron goes to the Fermi level. Our own classical correction, for a charge and its mirror image with the calculated dipole, takes out the repulsion of the hole's periodic images. Charges are Bader's, from critic2, and count the hole's own. They're only a rough guide to a shift, since a hole makes its atom's basin swell, and the border between two atoms of one element moves easily. So a species' gain of Bader electrons overstates what the hole draws from the slab, most of all where its atom is bonded to the surface. A bond here is a distance within about 0.4 Å of the sum of two covalent radii. For H that is 0.3 Å, so a line's fragment may be named without an H that bridges to the surface.", "scale": "The calculation gives only differences, so each functional is made to match one measured line of each element, which no shift depends on: Si 2p3/2 at 107.1 eV in SiH4 gas (our estimate from the 107.3 eV that Ozaki et al., 2016 give for Si 2p, which we take for the doublet's centre); Cl 2p3/2 at 207.39 eV in HCl gas (as given by Beach, 1985); C 1s at 290.84 eV in CH4 gas (as given by Wang and Chong, 2025); Ru 3d5/2 at 280 eV from the Fermi level in ruthenium (as given by the X-Ray Data Booklet); O 1s at 539.9 eV in H2O gas (as given by Ozaki et al., 2016).", "known_errors": "Our lab check was on faces of metals, clean and with atoms or small molecules. r²SCAN missed 19 measured shifts of the substrate's own top atoms by 0.07 eV on average, or 20% of their mean size (RPBE by 0.06 eV and PBEsol by 0.06 eV), and by 0.1 at most, and had the right sign in 15 of the 15 of 0.2 eV or more. It missed 34 binding energies by 0.20 eV on average, or 0.05% (RPBE by 0.26 eV and PBEsol by 0.27 eV), and by 0.7 at most. In a change of those from one species or surface to another it missed by 0.29 eV, or 23% of the changes' mean size. That met our own marks. It had no case like this one, with such a species on this sort of substrate, so these values' errors may be larger. On the molecules by which we chose the PAW files, r²SCAN's shifts differed on average from those of all-electron PySCF, whose whole core relaxes, by 0.18 eV for Si (7%; 6 molecules; 0.11 eV in the final-state part alone), 0.09 eV for Cl (3%; 7 molecules; 0.03 eV in the final-state part alone), 0.05 eV for C (1%; 10 molecules; 0.03 eV in the final-state part alone), 0.34 eV for Ru (5%; 3 molecules; 0.07 eV in the final-state part alone) and 0.03 eV for O (2%; 8 molecules; 0.05 eV in the final-state part alone). In tests on Al, Cu or Ru, a line moved by 0.02 eV on average and 0.07 at most with the holes twice as far apart, at the same coverage (6 holes, in PBEsol); by 0.01 eV on average and 0.02 at most with a finer k-mesh (6 holes, in PBEsol); by 0.04 eV on average and 0.14 at most with a cutoff of 600 eV and exact projectors (6 holes, in r²SCAN). At the top of a tall species the holes' distance moved one by 0.11 eV. No thicker slab of a metal was tested. No shift of a surface species from a free molecule was checked against measurements, and such a one also has the error of the face's vacuum level. The lines are for this coverage, and include the field of the species in the other cells. In three PBEsol tests outside metals, a quarter of the coverage moved a line by 0.14 to 0.37 eV, or 14 to 27% of the species' change to the vacuum level. A line also depends on its structure: bonds 0.02 Å shorter moved one molecule's Hf 4f by 0.22 eV.", "substrate": {"about": "Its own lines are of a hole in a supercell of 96 atoms of the bulk crystal, at the slab's calculated lattice. The scales' crystals have lattices of their own, so even a pure metal's line can differ a little from the one that sets its scale.", "binding_energy_eV": {"Ru 3d5/2": {"r²SCAN": 279.99, "RPBE": 280.0, "PBEsol": 279.99}}, "clean_face's_work_function_eV": {"r²SCAN": 5.21, "RPBE": 5.02, "PBEsol": 5.3}, "work_function_with_the_species_in_r²SCAN_eV": 4.94}, "lines": [{"line": "Si 2p3/2", "atom": "Si1", "which_is": "Si in CH3ClSi, bonded to C and Cl, and to O and Ru of the surface", "atoms_like_it_with_itself": 1, "bond_lengths_ang": {"C": [1.85], "Cl": [2.24], "surface O": [1.66], "surface Ru": [2.34]}, "height_over_the_clean_face's_outermost_heavy_atom_ang": 0.9, "binding_energy_eV": {"r²SCAN": 100.28, "RPBE": 100.3, "PBEsol": 100.35}, "shifts": [{"from": "free SiMeCl3's Si bonded to C and 3 Cl", "eV": {"r²SCAN": -3.66, "RPBE": -3.6, "PBEsol": -3.36}, "initial-state_part_in_r²SCAN_eV": -0.97, "final-state_part_in_r²SCAN_eV": -2.69}], "in_r²SCAN": {"bader_charge_without_and_with_the_hole_e": [2.27, 1.57], "species'_gain_of_bader_electrons_with_the_hole": 1.21, "correction_for_the_hole's_images_already_included_eV": -0.01}}, {"line": "Cl 2p3/2", "atom": "Cl2", "which_is": "Cl, bonded to 3 Ru of the surface", "atoms_like_it_with_itself": 2, "bond_lengths_ang": {"surface Ru": [2.45, 2.52, 2.54]}, "height_over_the_clean_face's_outermost_heavy_atom_ang": 0.8, "binding_energy_eV": {"r²SCAN": 198.46, "RPBE": 198.55, "PBEsol": 198.62}, "shifts": [{"from": "free SiMeCl3's Cl bonded to Si", "eV": {"r²SCAN": -2.6, "RPBE": -2.61, "PBEsol": -2.34}, "initial-state_part_in_r²SCAN_eV": 0.87, "final-state_part_in_r²SCAN_eV": -3.47}], "in_r²SCAN": {"bader_charge_without_and_with_the_hole_e": [-0.43, -0.01], "species'_gain_of_bader_electrons_with_the_hole": 0.63, "correction_for_the_hole's_images_already_included_eV": -0.01}}, {"line": "C 1s", "atom": "C3", "which_is": "C in CH3ClSi, bonded to 3 H and Si", "atoms_like_it_with_itself": 1, "bond_lengths_ang": {"H": [1.09, 1.09, 1.09], "Si": [1.85]}, "height_over_the_clean_face's_outermost_heavy_atom_ang": 2.5, "binding_energy_eV": {"r²SCAN": 283.72, "RPBE": 283.83, "PBEsol": 283.83}, "shifts": [{"from": "free SiMeCl3's C bonded to 3 H and Si", "eV": {"r²SCAN": -1.96, "RPBE": -1.99, "PBEsol": -1.8}, "initial-state_part_in_r²SCAN_eV": 0.01, "final-state_part_in_r²SCAN_eV": -1.97}], "in_r²SCAN": {"bader_charge_without_and_with_the_hole_e": [-0.79, -1.4], "species'_gain_of_bader_electrons_with_the_hole": 0.74, "correction_for_the_hole's_images_already_included_eV": -0.15}}, {"line": "Cl 2p3/2", "atom": "Cl4", "which_is": "Cl in CH3ClSi, bonded to Si, and to Ru of the surface", "atoms_like_it_with_itself": 1, "bond_lengths_ang": {"Si": [2.24], "surface Ru": [2.53]}, "height_over_the_clean_face's_outermost_heavy_atom_ang": 1.3, "binding_energy_eV": {"r²SCAN": 198.74, "RPBE": 198.79, "PBEsol": 198.8}, "shifts": [{"from": "free SiMeCl3's Cl bonded to Si", "eV": {"r²SCAN": -2.32, "RPBE": -2.37, "PBEsol": -2.16}, "initial-state_part_in_r²SCAN_eV": 0.56, "final-state_part_in_r²SCAN_eV": -2.88}], "in_r²SCAN": {"bader_charge_without_and_with_the_hole_e": [-0.66, -0.06], "species'_gain_of_bader_electrons_with_the_hole": 0.66, "correction_for_the_hole's_images_already_included_eV": -0.03}}, {"line": "Ru 3d5/2", "atom": "Ru5", "which_is": "surface Ru bonded to O and 9 Ru, and to Cl of the species", "atoms_like_it_with_itself": 4, "bond_lengths_ang": {"O": [2.03], "Ru": "2.58 to 2.82", "species Cl": [2.48]}, "height_over_the_clean_face's_outermost_heavy_atom_ang": -1.1, "binding_energy_eV": {"r²SCAN": 280.1, "RPBE": 280.09, "PBEsol": 280.1}, "shifts": [{"from": "the substrate's own line", "eV": {"r²SCAN": 0.11, "RPBE": 0.1, "PBEsol": 0.11}, "initial-state_part_in_r²SCAN_eV": 0.19, "final-state_part_in_r²SCAN_eV": -0.08}], "in_r²SCAN": {"bader_charge_without_and_with_the_hole_e": [0.34, 0.01], "range_of_the_like_atoms'_initial-state_shifts_from_this_one_eV": [-0.02, 0.09], "correction_for_the_hole's_images_already_included_eV": 0.0}}, {"line": "O 1s", "atom": "O6", "which_is": "surface O bonded to 2 Ru, and to Si of the species", "atoms_like_it_with_itself": 1, "bond_lengths_ang": {"Ru": [2.14, 2.3], "species Si": [1.66]}, "height_over_the_clean_face's_outermost_heavy_atom_ang": 0.6, "binding_energy_eV": {"r²SCAN": 529.9, "RPBE": 529.96, "PBEsol": 530.15}, "in_r²SCAN": {"bader_charge_without_and_with_the_hole_e": [-1.31, -0.87], "correction_for_the_hole's_images_already_included_eV": -0.01}}, {"line": "Ru 3d5/2", "atom": "Ru7", "which_is": "surface Ru bonded to 9 Ru, and to Si of the species", "atoms_like_it_with_itself": 1, "bond_lengths_ang": {"Ru": "2.54 to 2.79", "species Si": [2.34]}, "height_over_the_clean_face's_outermost_heavy_atom_ang": -1.2, "binding_energy_eV": {"r²SCAN": 279.67, "RPBE": 279.68, "PBEsol": 279.66}, "shifts": [{"from": "the substrate's own line", "eV": {"r²SCAN": -0.33, "RPBE": -0.31, "PBEsol": -0.33}, "initial-state_part_in_r²SCAN_eV": -0.42, "final-state_part_in_r²SCAN_eV": 0.09}], "in_r²SCAN": {"bader_charge_without_and_with_the_hole_e": [-0.32, -0.62], "correction_for_the_hole's_images_already_included_eV": 0.0}}, {"line": "Ru 3d5/2", "atom": "Ru8", "which_is": "surface Ru bonded to 9 Ru, and to Cl of the species", "atoms_like_it_with_itself": 3, "bond_lengths_ang": {"Ru": "2.57 to 2.72", "species Cl": [2.45]}, "height_over_the_clean_face's_outermost_heavy_atom_ang": -1.2, "binding_energy_eV": {"r²SCAN": 279.68, "RPBE": 279.7, "PBEsol": 279.73}, "shifts": [{"from": "the substrate's own line", "eV": {"r²SCAN": -0.31, "RPBE": -0.29, "PBEsol": -0.27}, "initial-state_part_in_r²SCAN_eV": -0.23, "final-state_part_in_r²SCAN_eV": -0.08}], "in_r²SCAN": {"bader_charge_without_and_with_the_hole_e": [0.12, -0.18], "range_of_the_like_atoms'_initial-state_shifts_from_this_one_eV": [-0.16, 0.0], "correction_for_the_hole's_images_already_included_eV": 0.0}}], "agreement_of_the_functionals": {"shifts_whose_sign_they_agree_on": 6, "shifts_whose_sign_they_disagree_on": 0, "other_shifts_within_0.1_eV_of_zero_in_one_or_more": 1, "their_mean_span": "0.15 eV, or 9% of the shifts' mean size"}, "clean_face's_top_atoms'_binding_energies_in_r²SCAN_eV": ["O bonded to 3 Ru, 0.0 Å deep: 530.12", "Ru bonded to O and 9 Ru, 1.1 Å deep: 280.10", "Ru bonded to 9 Ru, 1.2 Å deep: 279.49", "Ru bonded to 12 Ru, 3.2 Å deep: 280.20"], "structure": {"about": "In Å, with z along the outward normal. The atoms with lines are numbered, and the rest of the species and the slab's nearest atoms follow.", "cell_ang": [[10.788, 0.0, 0.0], [-5.394, 9.343, 0.0], [0.0, 0.0, 21.0]], "atoms": ["Si1 0.00 0.00 0.00", "Cl2 -4.12 1.53 -0.07", "C3 -0.82 0.40 1.61", "Cl4 2.14 0.51 0.42", "Ru5 1.07 3.18 -2.01", "O6 -0.05 -1.63 -0.32", "Ru7 -0.25 0.91 -2.14", "Ru8 -2.91 0.86 -2.09", "H -0.80 1.47 1.80", "H -0.31 -0.12 2.43", "H -1.86 0.07 1.58", "Cl -0.20 4.09 -0.08", "O 2.58 4.00 -0.92", "Ru 1.12 -1.53 -2.11", "Ru -1.55 -1.49 -2.05", "Ru -0.23 5.53 -2.10", "Ru -1.51 3.17 -2.03", "Ru -5.63 0.91 -1.99", "Ru 2.42 0.83 -2.08", "Ru -1.59 1.66 -4.16", "Ru -4.37 3.15 -2.00", "Ru 1.13 1.66 -4.16", "Ru -2.92 -0.71 -4.12", "Ru -0.23 -0.69 -4.17", "Ru -4.30 1.64 -4.13", "Ru -0.22 3.95 -4.13", "Ru 2.48 3.97 -4.17", "Ru -4.17 -1.55 -2.04", "Ru 3.89 3.15 -2.07", "Ru 2.48 5.62 -2.05", "Ru -0.23 -3.80 -2.15", "O -2.97 4.07 -0.96", "O 5.14 -0.83 -0.93", "Ru 3.71 -1.55 -2.06"]}, "run_times": ["the ground state of a slab in VASP, in PBEsol and then RPBE and then r²SCAN (76 atoms): 1,770 s on 16 vCPUs (AMD EPYC).", "a core hole of a slab in VASP, in PBEsol and then RPBE and then r²SCAN, 8 runs (76 atoms): 1,126 to 2,255 s each on 16 vCPUs (AMD EPYC, Intel Xeon)."]}